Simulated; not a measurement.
{"formula": "LaGe", "space_group": "Cmcm", "property": "surface energy and work function", "of": {"face": "(0 2 1)", "termination": "La, with Ge at 0.48 Å beneath it as cut"}, "method": {"name": "r²SCAN on a slab", "program": "dft", "known_error": "In our r²SCAN tests, work functions were 0.2 eV too low on average and up to 0.7 (37 faces of 16 crystals), and five elements' mean surface energies within 21% of measurement; compounds' are untested."}, "notes": ["The surface stress is rough: in our test on one face of a metal, it went from 0.8 to 1.9 N/m with the mesh and the thickness.", "The cut breaks 13.5 La–Ge (3.18 to 3.19 Å), 11.3 La–La (3.62 to 3.90 Å) and 2.3 Ge–Ge (2.87 Å) bonds per nm², for the two new faces together.", "The slab is bare and stoichiometric. A learned potential (PET-OMat) chose its cut and starting positions, from which r²SCAN relaxed it. A reconstruction may have been missed, and no other thickness was tried."], "values": {"surface_energy_J_per_m2": 0.77, "work_function_eV": 2.22, "tensile_surface_stress_averaged_over_directions_N_per_m": 1.8, "outer_atoms_move_out_from_slab_middle_A": {"La": -0.02}}, "structure": {"cell": {"a": 4.582, "b": 13.888, "c": 6.773}, "sites": [["La", "4c", 0, 0.0465, 0.25], ["La", "4c", 0, 0.7736, 0.25], ["Ge", "8f", 0, 0.4005, 0.0566]], "relaxed_in": "r²SCAN", "starting_structure": "a measured one from the Crystallography Open Database", "slab": {"atoms": 24, "thickness_A": 14.5, "surface_cell": {"a": 4.58, "b": 9.97, "gamma": 103.3}}}, "ground_state": {"method": "r²SCAN", "program": "dft", "energy_above_hull_meV_per_atom": 0, "magnetic_order": "none"}, "run_times": {"this_property": ["The learned potential PET-OMat, first guess at the structure, which DFT may not use (8 atoms): 12 s on 4 vCPUs (AMD EPYC).", "The learned potential PET-OMat, screening and relaxations of candidate slabs, 3 runs (at most 112 atoms): from 25 s (1 face) to 2.7 min (13 faces) on 16 vCPUs, summing to 3.6 min.", "r²SCAN relaxation in a fixed cell, 3 runs (cell with vacuum): from 28 s (16 atoms, 48 k-points, 5 steps) to 88 s (40 atoms, 18 k-points, 7 steps) on 16 vCPUs (AMD EPYC), summing to 3.0 min.", "r²SCAN single point, 6 runs: from 28 s (8 atoms, 960 k-points) to 84 s (40 atoms, 32 k-points, cell with vacuum) on 16 vCPUs (AMD EPYC), summing to 4.8 min.", "Together these used 3.0 vCPU-hours.", "These runs were for 3 cuts of its faces together."]}}